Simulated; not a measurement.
{"formula": "RbIrIO6", "space_group": "P312", "property": "refractive index and optical absorption", "method": {"name": "r²SCAN by independent particles, moved to HSE06's gap, without excitons, local fields, phonons or spin–orbit coupling", "program": "dft", "known_error": "We have no test on magnets, and in our tests on 54 other crystals with direct gaps over 1.2 eV, it missed the refractive index measured below the gap by 3% on average."}, "notes": ["Spin–orbit coupling, which is left out, may change the gap and this spectrum.", "The onsets share the error of HSE06's gap. In our one test on a magnet of a 4d or 5d metal HSE06's gap was about 2 eV wider than the measured one, and in 44 magnetic insulators of 3d metals it missed by 0.7 eV on average.", "The remaining notes are on the crystal's structure and ground state.", "The magnetic orders were compared without spin–orbit coupling, which is strong on Ir, and can change which is lowest.", "r²SCAN can choose the wrong magnetic order, or give one to a crystal that really has none."], "caution": "Some of these results are doubtful; see the notes after them.", "structure": {"cell": {"a": 5.224, "c": 6.368}, "sites": [["Rb", "1a", 0, 0, 0], ["Ir", "1d", "1/3", "2/3", 0.5], ["I", "1f", "2/3", "1/3", 0.5], ["O", "6l", 0.3793, 0.0085, 0.6687]], "relaxed_in": "r²SCAN", "starting_structure": "a calculated one, made by putting other elements into a structure from the Materials Project or the Crystallography Open Database and relaxing it with the learned potential PET-OMat"}, "values": {"refractive_index_at_long_wavelengths": 2.13, "electronic_permittivity": 4.56, "refractive_index_at_589_nm": 2.0, "refractive_index_at_589_nm_by_polarisation": {"across c": 2.12, "along c": 1.87}, "birefringence_at_long_wavelengths": 0.475, "birefringence_at_589_nm": 0.386, "abbe_number": null, "onset_of_direct_absorption_at_1_per_μm_eV": 1.67, "onset_above_band_gap_eV": 0.01, "onset_of_direct_absorption_at_10_per_μm_eV": 1.89, "direct_absorption_at_589_nm_per_μm": 15, "efficiency_of_an_ideal_solar_cell_0.5_μm_thick_by_direct_absorption_percent": 26.8}, "ground_state": {"method": "r²SCAN", "program": "dft", "energy_above_hull_meV_per_atom": 62, "magnetic_order": "ferromagnetic", "kind_of_order_is_decided_in_this_method": false}, "notes_on_the_results": {"notes": ["Every transition is moved up by 1.18 eV, which makes the least direct gap 1.66 eV, as in HSE06. That is also its band gap.", "The transition across r²SCAN's least direct gap, at M, is forbidden or nearly so: its Kane energy 2|p|²/m is under 0.01 eV. No transition at that point up to 3.0 eV higher has a mean Kane energy of 1 eV.", "Some polarisation reaches 1 per μm at 1.66 eV, but from 2.99 to 3.40 eV none does, and only at 3.83 eV do they all. By axis, it is first reached at 1.66 eV across c and 3.53 eV along c. In between, the strongest absorption falls back to 0.00 per μm, at 3.17 eV.", "Up to 9 eV, the mean ε₂, smoothed by 0.1 eV, has 5 peaks, of which the lowest in energy and the most prominent are 3.0 at 2.0 eV, 4.3 at 3.6 eV, 4.4 at 7.4 eV and 3.0 at 8.2 eV.", "Light of 589 nm lies above the direct gap, so the index there is the real part of a complex one, which we haven't tested and which can change fast with the wavelength. The mean index doesn't rise from 656 nm to 486, where it is 2.77 and 1.78, so it has no Abbe number.", "Sunlight (AM1.5G) offers 23.9 mA/cm² above the band gap of 1.66 eV, of which a film 500 nm thick on a mirror, with no reflection at its front, absorbs 21.5. With only the radiative loss of a perfect absorber with that gap, a film's efficiency would be 26.8%. That is as uncertain as the absorption near the edge.", "The shift exceeds the gap that it corrects, so the strength of the absorption near the edge is uncertain. Where that absorption is strong, the index is uncertain too, even at long wavelengths. In a magnet one shift for all transitions is crude, and those within an ion's own shell, which colour many such crystals, are missing. Its magnetic order, with its orbitals, has less symmetry than the given structure, and so adds to any difference between polarisations. Domains, or warmth, would average that part out. If p, d or f levels of Ir and I form a band edge, spin–orbit coupling mixes them, which can brighten a weak or forbidden transition, though not one that parity forbids, and can shrink the spread between polarisations.", "The order of its spins splits polarisations that the given structure makes alike, so the spread of the onsets is unsure, and the birefringence may owe something to that order.", "A weaker band lies below the main absorption, and the onset at 1 per μm may be either's.", "The remaining notes are on the crystal's structure and ground state.", "The magnetic order is undecided, since the lowest states are too close to rank with confidence.", "A distortion to a lower symmetry strains the crystal by up to 1.8% and shifts atoms by up to 0.06 Å, which is averaged out in the structure that is given.", "Without a U, the gap in r²SCAN of a compound with moments on an open d shell can be several times too narrow."]}, "run_times": {"this_property": ["HSE06 single point with band energies (9 atoms, 48 k-points, bands at 3 k-points, spin-polarised): 46 s on 16 vCPUs (Intel Xeon).", "r²SCAN single point with independent-particle optics (9 atoms, 240 k-points, 120-point k-mesh for the optics, 77 bands, k·p interpolation between the k-points, spin-polarised): 29 s on 16 vCPUs (Intel Xeon).", "r²SCAN single point with independent-particle optics (9 atoms, 240 k-points, 1 k-point for the optics, 17 empty bands, spin-polarised): 46 s on 16 vCPUs (Intel Xeon).", "Together these used 32 vCPU-minutes."]}}